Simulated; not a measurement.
{"formula": "Ba2PtAu", "space_group": "Amm2", "property": "plasma frequency and Fermi velocity", "method": {"name": "r²SCAN", "program": "The DFT code and BoltzTraP2 26.3.1", "known_error": "In our tests on 28 metals, its plasma frequencies missed the measured ones by 13% in the median and were mostly too high, most of all in the magnets Fe and FeSn, at 1.7 and 2.6 times the measured."}, "notes": ["BoltzTraP2 interpolated the bands from 268 irreducible k-points. The sums over the Fermi surface are at 300 K, without spin–orbit coupling. The plasma frequency is Drude's, unscreened. All electrons are taken to have one mean free path λ, which isn't calculated. Correlations that make electrons heavier are left out."], "values": {"plasma_frequency_eV": 3.85, "rms_fermi_velocity_1e5_m_per_s": 5.73, "resistivity_times_mean_free_path_1e-16_ohm_m2": 20.0, "lowest_plasma_frequency_eV": 3.38, "highest_plasma_frequency_eV": 4.24, "resistivity_times_mean_free_path_along_best_axis_1e-16_ohm_m2": 17.6, "resistivity_times_mean_free_path_along_worst_axis_1e-16_ohm_m2": 25.1}, "structure": {"cell": {"a": 4.755, "b": 4.439, "c": 11.942}, "sites": [["Ba", "2a", 0, 0, 0], ["Ba", "2b", 0.5, 0, 0.274], ["Pt", "2a", 0, 0, 0.7152], ["Au", "2b", 0.5, 0, 0.5622]], "relaxed_in": "r²SCAN", "starting_structure": "a calculated one from the Materials Project"}, "ground_state": {"method": "r²SCAN", "program": "dft", "energy_above_hull_meV_per_atom": 14, "magnetic_order": "none"}, "notes_on_the_results": {"notes": ["The plasma frequency is 4.24 eV along a, 3.89 along b and 3.38 along c, with a root mean square of 3.85. On their own k-mesh, these sums have 0.55 states per eV and atom at the Fermi level.", "The resistivity times λ is 17.6 × 10⁻¹⁶ Ω m² along a, 18.8 along b and 25.1 along c, with a harmonic mean of 20.0."]}, "run_times": {"this_property": ["r²SCAN single point with band energies, 3 runs (4 atoms, 420 k-points): from 23 s (bands at 116 k-points) to 29 s (bands at 320 k-points) on 4 vCPUs (AMD EPYC), summing to 76 s.", "BoltzTraP2, band interpolation and Boltzmann transport, 2 runs (4 atoms, 3 bands): 4 s (116 irreducible k-points) and 4 s (268 irreducible k-points) on 4 vCPUs (AMD EPYC).", "Together these used 5.6 vCPU-minutes."]}}